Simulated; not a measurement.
{"formula": "Y2AuGa2", "space_group": "C2/m", "property": "plasma frequency and Fermi velocity", "method": {"name": "r²SCAN", "program": "The DFT code and BoltzTraP2 26.3.1", "known_error": "In our tests on 28 metals, its plasma frequencies missed the measured ones by 13% in the median and were mostly too high, most of all in the magnets Fe and FeSn, at 1.7 and 2.6 times the measured."}, "notes": ["BoltzTraP2 interpolated the bands from 850 irreducible k-points. The sums over the Fermi surface are at 300 K, without spin–orbit coupling. The plasma frequency is Drude's, unscreened. All electrons are taken to have one mean free path λ, which isn't calculated. Correlations that make electrons heavier are left out."], "values": {"plasma_frequency_eV": 2.81, "rms_fermi_velocity_1e5_m_per_s": 4.13, "resistivity_times_mean_free_path_1e-16_ohm_m2": 27.3, "lowest_plasma_frequency_eV": 2.06, "highest_plasma_frequency_eV": 3.6, "resistivity_times_mean_free_path_along_best_axis_1e-16_ohm_m2": 17.9, "resistivity_times_mean_free_path_along_worst_axis_1e-16_ohm_m2": 46.7}, "structure": {"cell": {"a": 10.63, "b": 4.398, "c": 10.575, "beta": 117.55}, "sites": [["Y", "4i", 0.0164, 0, 0.3302], ["Y", "4i", 0.186, 0, 0.1085], ["Au", "4i", 0.2724, 0, 0.6628], ["Ga", "4i", 0.3632, 0, 0.4426], ["Ga", "4i", 0.4732, 0, 0.1083]], "relaxed_in": "r²SCAN", "starting_structure": "a calculated one from the Alexandria database"}, "ground_state": {"method": "r²SCAN", "program": "dft", "energy_above_hull_meV_per_atom": 17, "magnetic_order": "none"}, "notes_on_the_results": {"notes": ["The plasma frequency is 3.60 eV along b, 2.55 at 5° from a and 2.06 at 5° from the normal to the ab plane, with a root mean square of 2.81. On their own k-mesh, these sums have 0.39 states per eV and atom at the Fermi level.", "The resistivity times λ is 17.9 × 10⁻¹⁶ Ω m² along b, 30.7 at 4° from a and 46.7 at 4° from the normal to the ab plane, with a harmonic mean of 27.3."]}, "run_times": {"this_property": ["r²SCAN single point with band energies, 5 runs (10 atoms, 240 k-points): from 13 s (bands at 128 k-points) to 28 s (bands at 850 k-points) on 16 vCPUs (AMD EPYC), summing to 1.9 min.", "BoltzTraP2, band interpolation and Boltzmann transport, 3 runs (10 atoms, 7 bands): from 4 s (128 irreducible k-points) to 5 s (850 irreducible k-points) on 4 vCPUs (AMD EPYC), summing to 13 s.", "Together these used 30 vCPU-minutes."]}}